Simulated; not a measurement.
{"formula": "Y2Ge3", "space_group": "Immm", "property": "surface energy and work function", "of": {"face": "(1 0 1)", "terminations": ["Ge, with Y at 0.83 Å beneath it as cut", "Y, with 2 Ge at 1.00 Å beneath it as cut"]}, "method": {"name": "r²SCAN on a slab", "program": "dft", "known_error": "In our r²SCAN tests, work functions were 0.2 eV too low on average and up to 0.7 (37 faces of 16 crystals), and five elements' mean surface energies within 21% of measurement; compounds' are untested."}, "notes": ["The surface stress is rough: in our test on one face of a metal, it went from 0.8 to 1.9 N/m with the mesh and the thickness.", "The cut breaks 20.1 Y–Ge (3.06 Å) and 6.7 Ge–Ge (2.81 Å) bonds per nm², for the two new faces together.", "The slab's two sides differ, so its energy and stress are their means, and any pair of numbers is in the order of the terminations.", "The slab is bare and stoichiometric. A learned potential (PET-OMat) chose its cut and starting positions, from which r²SCAN relaxed it, with its middle held. A reconstruction may have been missed, and no other thickness was tried."], "caution": "Some of these results are doubtful; see the notes after them.", "structure": {"cell": {"a": 4.062, "b": 6.418, "c": 8.362}, "sites": [["Y", "4i", 0, 0, 0.2732], ["Ge", "2b", 0, 0.5, 0.5], ["Ge", "4g", 0, 0.3022, 0]], "relaxed_in": "r²SCAN", "starting_structure": "a calculated one from the Alexandria database", "slab": {"atoms": 20, "thickness_A": 14.6, "surface_cell": {"a": 5.65, "b": 5.65, "gamma": 110.8}}}, "values": {"mean_surface_energy_J_per_m2": 1.06, "work_function_eV": [3.96, 2.92], "mean_tensile_surface_stress_averaged_over_directions_N_per_m": 1.0, "outer_atoms_move_out_from_slab_middle_A": [{"Ge": -0.13}, {"Y": -0.26}]}, "ground_state": {"method": "r²SCAN", "program": "dft", "energy_above_hull_meV_per_atom": 25, "magnetic_order": "none"}, "notes_on_the_results": {"notes": ["Another cut of this face, which the learned potential puts about as low or lower, wasn't calculated to the end or failed a check.", "The remaining notes are on the crystal's structure and ground state.", "The crystal lies 25 meV per atom above another structure of this formula, one from our own calculations in space group Fmmm."]}, "run_times": {"this_property": ["The learned potential PET-OMat, first guess at the structure, which DFT may not use (5 atoms): 8 s on 4 vCPUs (AMD EPYC).", "The learned potential PET-OMat, screening and relaxations of candidate slabs, 3 runs (at most 112 atoms): from 46 s (1 face) to 5.9 min (12 faces) on 16 vCPUs (AMD EPYC), summing to 7.9 min.", "r²SCAN relaxation in a fixed cell, 4 runs (cell with vacuum): from 22 s (25 atoms, 45 k-points, 5 steps) to 2.2 min (40 atoms, 28 k-points, 8 steps) on 16 vCPUs (AMD EPYC), summing to 4.0 min.", "r²SCAN single point, 6 runs: from 30 s (25 atoms, 98 k-points, cell with vacuum) to 88 s (40 atoms, 60 k-points, cell with vacuum) on 16 vCPUs (AMD EPYC), summing to 4.8 min.", "r²SCAN single point, 2 runs (5 atoms): 33 s (1,800 k-points) and 37 s (2,058 k-points) on 4 vCPUs (AMD EPYC).", "Together these used 4.5 vCPU-hours.", "These runs were for 4 cuts of its faces together."]}}